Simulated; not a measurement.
{"formula": "V2CuSb3", "space_group": "P-4m2", "property": "plasma frequency and Fermi velocity", "method": {"name": "r²SCAN", "program": "The DFT code and BoltzTraP2 26.3.1", "known_error": "In our tests on 28 metals, its plasma frequencies missed the measured ones by 13% in the median and were mostly too high, most of all in the magnets Fe and FeSn, at 1.7 and 2.6 times the measured."}, "notes": ["BoltzTraP2 interpolated the bands from 180 irreducible k-points. The sums over the Fermi surface are at 300 K, without spin–orbit coupling. The plasma frequency is Drude's, unscreened. All electrons are taken to have one mean free path λ, which isn't calculated. Correlations that make electrons heavier are left out.", "These are the figures of the magnetic order that is given, and can change much with that order.", "The remaining notes are on the crystal's structure and ground state.", "r²SCAN can give a metal moments that are too large, or that the real one lacks, and can choose the wrong order."], "caution": "The crystal's structure or ground state is in some doubt; see the notes after the results.", "structure": {"cell": {"a": 3.705, "c": 8.063}, "sites": [["V", "2g", 0, 0.5, 0.2619], ["Cu", "1a", 0, 0, 0], ["Sb", "1b", 0.5, 0.5, 0], ["Sb", "2g", 0, 0.5, 0.6201]], "relaxed_in": "r²SCAN", "starting_structure": "a calculated one from the Alexandria database"}, "values": {"plasma_frequency_eV": 2.76, "rms_fermi_velocity_1e5_m_per_s": 5.01, "resistivity_times_mean_free_path_1e-16_ohm_m2": 34.9, "lowest_plasma_frequency_eV": 1.39, "highest_plasma_frequency_eV": 3.24, "resistivity_times_mean_free_path_along_best_axis_1e-16_ohm_m2": 26.1, "resistivity_times_mean_free_path_along_worst_axis_1e-16_ohm_m2": 107, "spin_polarisation_of_current_percent": -76}, "ground_state": {"method": "r²SCAN", "program": "dft", "energy_above_hull_meV_per_atom": 123, "magnetic_order": "ferromagnetic", "kind_of_order_is_decided_in_this_method": false}, "notes_on_the_results": {"notes": ["The plasma frequency is 3.24 eV in the ab plane and 1.39 along c, with a root mean square of 2.76.", "The resistivity times λ is 26.1 × 10⁻¹⁶ Ω m² in the ab plane and 107 along c, with a harmonic mean of 34.9.", "The mean plasma frequency is 0.97 eV for the majority spin and 2.59 eV for the minority spin, which add in squares. In these sums the two spins have 0.05 and 0.17 states per eV and atom, with root-mean-square velocities of 3.76 and 5.30 × 10⁵ m/s. With one relaxation time, the current's spin polarisation is 76%, in favour of the minority spin.", "The remaining notes are on the crystal's structure and ground state.", "The magnetic order is undecided, since the lowest states are too close to rank with confidence."]}, "run_times": {"this_property": ["r²SCAN single point with band energies (6 atoms, 784 k-points, bands at 75 k-points, spin-polarised): 33 s on 4 vCPUs (AMD EPYC).", "r²SCAN single point with band energies, 2 runs (6 atoms, 784 k-points, spin-polarised): 16 s (bands at 180 k-points) and 24 s (bands at 320 k-points) on 16 vCPUs (AMD EPYC).", "BoltzTraP2, band interpolation and Boltzmann transport, 2 runs (6 atoms, 9 bands): 7 s (75 irreducible k-points) and 7 s (180 irreducible k-points) on 4 vCPUs (Intel Xeon).", "Together these used 14 vCPU-minutes."]}}